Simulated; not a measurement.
{"material": "amorphous Mg₀.₆Sr₀.₄O₀.₆₁N₀.₂₆ on GaN", "family": "amorphous insulators on GaN and silicon carbide", "design": {"channel": "GaN", "host": "Mg", "guest": "Sr", "share": 0.4, "nitrogen": 0.3}, "what": "one periodic stack of amorphous Mg₀.₆Sr₀.₄O₀.₆₁N₀.₂₆ and GaN(0001), with two interfaces", "formula": "Ga120Mg41Sr27H18N140O47", "method": "Quenched from the melt with the learned potential PET-MAD, and partly relaxed in r²SCAN with the channel's inner planes held. The barriers use this stack's line-up, HSE06 edges for the channel, and dielectric-dependent PBE0 edges for the vibrating glass. The channel is two mirrored halves, whose backs are capped with hydrogen and face each other across a gap.", "check_against_measurements": {"summary": "Barriers for holes were compared with 18 photoemission values from three groups, mostly of simple oxides on GaN. A change of insulator within one group's values was 0.63 eV off, against 1.03 eV for predicting no change, but among the metal oxides alone it was hardly better than predicting no change. Barriers for electrons failed the same check (1.6 eV off, no better than no change), and oxynitrides, the interface's own dipole and the other properties are unchecked.", "properties": {"barrier for holes": {"bar": "missed, with an error in a change of 0.63 eV, where 0.5 was allowed and predicting no change gives 1.03", "least_change_taken_as_resolved": "0.65 eV"}}, "failed": {"barrier for electrons": "an error in a change of 1.63 eV, against a bar of 0.50 and 1.60 for predicting no change"}}, "known_limit": "Against 12 measured cases on GaN and SiC, ten of this method's conduction edges were within about 0.8 eV, as often high as low. MgO's was about 3 eV too low, and that of an oxide of Al and Ti 1.5 eV too high. So a change in the barrier for electrons between insulators was no better than predicting none.", "caveats": ["By our own rule, a cell is partly crystallised if its cations' strongest Bragg peak is over half a perfect crystal's. Glassy ones have 0.15 to 0.4 of it, and some lie between.", "The hybrid's gaps of these glasses can miss those of real films by about 2 eV either way. Silica's is 9.9 eV against a measured 8.9 (Afanas'ev and Stesmans, 2000), and MgO's barriers on GaN are 2.3 eV for holes and 0.1 for electrons, against a measured 1.2 and 2.8 (Supardan and colleagues, 2019)."], "why_null": "On GaN, this method put the conduction edge about 3 eV too low for MgO, and 1.5 eV too high for an oxide of Al and Ti, so it gives no barrier for electrons for insulators like those.", "against_photoemission": "This very pair wasn't compared. In the check's MgO on GaN, the insulator's conduction edge over the channel's valence edge is 2.91 eV below one group's measured value, and the barrier for holes is 1.12 eV above one group's measured value. Nitrogen moves the valence edge, and this design may miss by another amount.", "quench_ps": 13.8, "partly_crystallised": false, "strongest_bragg_peak_of_the_cations": 0.201, "barriers_ev": {"electrons": null, "holes": -0.823}, "r2scan_gap_at_one_k_point_ev": 0.869, "largest_force_left_ev_angstrom": 0.13, "structure_from_learned_potential": {"lattice_angstrom": [[9.567, 5.524, 0.0], [-9.567, 5.524, 0.0], [0.0, 0.0, 52.613]], "sites_fractional": [["Ga", 0.008, 0.5052, 0.5371], ["Ga", 0.1799, 0.8353, 0.5322], ["Ga", 0.9995, 0.0048, 0.5366], ["Ga", 0.1641, 0.3395, 0.5336], ["Ga", 0.3305, 0.6838, 0.5318], ["Ga", 0.3276, 0.1686, 0.5341], ["Ga", 0.4937, 0.5032, 0.5335], ["Ga", 0.6621, 0.8323, 0.5323], ["Ga", 0.4743, 0.9888, 0.5309], ["Ga", 0.663, 0.33, 0.5332], ["Ga", 0.8291, 0.669, 0.5327], ["Ga", 0.8215, 0.1615, 0.5332], ["N", 0.1599, 0.6628, 0.5194], ["N", 0.3252, 0.0089, 0.518], ["N", 0.162, 0.1706, 0.5215], ["N", 0.3311, 0.511, 0.522], ["N", 0.5008, 0.8368, 0.5196], ["N", 0.4977, 0.337, 0.5217], ["N", 0.6633, 0.6664, 0.5209], ["N", 0.8313, 0.9982, 0.5214], ["N", 0.6523, 0.1594, 0.5215], ["N", 0.8339, 0.5008, 0.5231], ["N", 0.0036, 0.835, 0.5236], ["N", 0.9913, 0.3327, 0.5222], ["Ga", 0.165, 0.6653, 0.4831], ["Ga", 0.3326, 0.0018, 0.4823], ["Ga", 0.166, 0.1666, 0.4846], ["Ga", 0.3329, 0.5011, 0.4842], ["Ga", 0.5006, 0.8336, 0.4829], ["Ga", 0.4992, 0.333, 0.4844], ["Ga", 0.666, 0.6661, 0.4837], ["Ga", 0.8342, 0.0002, 0.4843], ["Ga", 0.665, 0.1658, 0.484], ["Ga", 0.8346, 0.5002, 0.4849], ["Ga", 0.0012, 0.8347, 0.4848], ["Ga", 0.9991, 0.3339, 0.4847], ["N", 0.0, 0.5, 0.4718], ["N", 0.1667, 0.8333, 0.4718], ["N", 0.0, 0.0, 0.4718], ["N", 0.1667, 0.3333, 0.4718], ["N", 0.3333, 0.6667, 0.4718], ["N", 0.3333, 0.1667, 0.4718], ["N", 0.5, 0.5, 0.4718], ["N", 0.6667, 0.8333, 0.4718], ["N", 0.5, 0.0, 0.4718], ["N", 0.6667, 0.3333, 0.4718], ["N", 0.8333, 0.6667, 0.4718], ["N", 0.8333, 0.1667, 0.4718], ["Ga", 0.0, 0.5, 0.4346], ["Ga", 0.1667, 0.8333, 0.4346], ["Ga", 0.0, 0.0, 0.4346], ["Ga", 0.1667, 0.3333, 0.4346], ["Ga", 0.3333, 0.6667, 0.4346], ["Ga", 0.3333, 0.1667, 0.4346], ["Ga", 0.5, 0.5, 0.4346], ["Ga", 0.6667, 0.8333, 0.4346], ["Ga", 0.5, 0.0, 0.4346], ["Ga", 0.6667, 0.3333, 0.4346], ["Ga", 0.8333, 0.6667, 0.4346], ["Ga", 0.8333, 0.1667, 0.4346], ["N", 0.1667, 0.6667, 0.4224], ["N", 0.3333, 1.0, 0.4224], ["N", 0.1667, 0.1667, 0.4224], ["N", 0.3333, 0.5, 0.4224], ["N", 0.5, 0.8333, 0.4224], ["N", 0.5, 0.3333, 0.4224], ["N", 0.6667, 0.6667, 0.4224], ["N", 0.8333, 1.0, 0.4224], ["N", 0.6667, 0.1667, 0.4224], ["N", 0.8333, 0.5, 0.4224], ["N", 0.0, 0.8333, 0.4224], ["N", 1.0, 0.3333, 0.4224], ["Ga", 0.1667, 0.6667, 0.3852], ["Ga", 0.3333, 1.0, 0.3852], ["Ga", 0.1667, 0.1667, 0.3852], ["Ga", 0.3333, 0.5, 0.3852], ["Ga", 0.5, 0.8333, 0.3852], ["Ga", 0.5, 0.3333, 0.3852], ["Ga", 0.6667, 0.6667, 0.3852], ["Ga", 0.8333, 1.0, 0.3852], ["Ga", 0.6667, 0.1667, 0.3852], ["Ga", 0.8333, 0.5, 0.3852], ["Ga", 0.0, 0.8333, 0.3852], ["Ga", 1.0, 0.3333, 0.3852], ["N", 0.0, 0.5, 0.373], ["N", 0.1667, 0.8333, 0.373], ["N", 0.0, 0.0, 0.373], ["N", 0.1667, 0.3333, 0.373], ["N", 0.3333, 0.6667, 0.373], ["N", 0.3333, 0.1667, 0.373], ["N", 0.5, 0.5, 0.373], ["N", 0.6667, 0.8333, 0.373], ["N", 0.5, 0.0, 0.373], ["N", 0.6667, 0.3333, 0.373], ["N", 0.8333, 0.6667, 0.373], ["N", 0.8333, 0.1667, 0.373], ["Ga", 0.0, 0.5, 0.3358], ["Ga", 0.1667, 0.8333, 0.3358], ["Ga", 0.0, 0.0, 0.3358], ["Ga", 0.1667, 0.3333, 0.3358], ["Ga", 0.3333, 0.6667, 0.3358], ["Ga", 0.3333, 0.1667, 0.3358], ["Ga", 0.5, 0.5, 0.3358], ["Ga", 0.6667, 0.8333, 0.3358], ["Ga", 0.5, 0.0, 0.3358], ["Ga", 0.6667, 0.3333, 0.3358], ["Ga", 0.8333, 0.6667, 0.3358], ["Ga", 0.8333, 0.1667, 0.3358], ["N", 0.1667, 0.6667, 0.3237], ["N", 0.3333, 1.0, 0.3237], ["N", 0.1667, 0.1667, 0.3237], ["N", 0.3333, 0.5, 0.3237], ["N", 0.5, 0.8333, 0.3237], ["N", 0.5, 0.3333, 0.3237], ["N", 0.6667, 0.6667, 0.3237], ["N", 0.8333, 1.0, 0.3237], ["N", 0.6667, 0.1667, 0.3237], ["N", 0.8333, 0.5, 0.3237], ["N", 0.0, 0.8333, 0.3237], ["N", 1.0, 0.3333, 0.3237], ["H", 0.3333, 1.0, 0.3043], ["H", 0.1667, 0.1667, 0.3043], ["H", 0.3333, 0.5, 0.3043], ["H", 0.5, 0.8333, 0.3043], ["H", 0.6667, 0.6667, 0.3043], ["H", 0.6667, 0.1667, 0.3043], ["H", 0.8333, 0.5, 0.3043], ["H", 0.0, 0.8333, 0.3043], ["H", 1.0, 0.3333, 0.3043], ["Ga", 0.9999, 0.4952, 0.002], ["Ga", 0.1675, 0.8274, 0.0001], ["Ga", 0.0013, 0.9997, 0.9986], ["Ga", 0.1699, 0.3348, 0.0018], ["Ga", 0.3358, 0.6657, 0.9994], ["Ga", 0.3369, 0.1645, 0.0001], ["Ga", 0.5004, 0.4969, 0.0014], ["Ga", 0.6723, 0.836, 0.9944], ["Ga", 0.5024, 0.996, 0.9948], ["Ga", 0.6652, 0.3291, 0.999], ["Ga", 0.8334, 0.6662, 0.007], ["Ga", 0.8397, 0.165, 0.0007], ["N", 0.1672, 0.663, 0.0126], ["N", 0.3347, 0.9956, 0.0111], ["N", 0.1677, 0.1641, 0.012], ["N", 0.3365, 0.5007, 0.013], ["N", 0.5051, 0.832, 0.0105], ["N", 0.502, 0.3304, 0.0126], ["N", 0.6671, 0.6682, 0.0116], ["N", 0.8355, 0.996, 0.0116], ["N", 0.6697, 0.1653, 0.011], ["N", 0.8321, 0.4977, 0.0126], ["N", 0.0019, 0.8338, 0.0121], ["N", 0.0021, 0.3314, 0.0136], ["Ga", 0.1679, 0.6668, 0.0495], ["Ga", 0.3352, 0.9997, 0.0484], ["Ga", 0.1668, 0.166, 0.0491], ["Ga", 0.3335, 0.5008, 0.0497], ["Ga", 0.5015, 0.8342, 0.0477], ["Ga", 0.5004, 0.3326, 0.0494], ["Ga", 0.6646, 0.6682, 0.0496], ["Ga", 0.8329, 0.9984, 0.0487], ["Ga", 0.6661, 0.1653, 0.0483], ["Ga", 0.8325, 0.4974, 0.0503], ["Ga", 0.0025, 0.8359, 0.05], ["Ga", 0.9999, 0.3322, 0.0501], ["N", 0.0, 0.5, 0.0615], ["N", 0.1667, 0.8333, 0.0615], ["N", 0.0, 0.0, 0.0615], ["N", 0.1667, 0.3333, 0.0615], ["N", 0.3333, 0.6667, 0.0615], ["N", 0.3333, 0.1667, 0.0615], ["N", 0.5, 0.5, 0.0615], ["N", 0.6667, 0.8333, 0.0615], ["N", 0.5, 0.0, 0.0615], ["N", 0.6667, 0.3333, 0.0615], ["N", 0.8333, 0.6667, 0.0615], ["N", 0.8333, 0.1667, 0.0615], ["Ga", 0.0, 0.5, 0.0987], ["Ga", 0.1667, 0.8333, 0.0987], ["Ga", 0.0, 0.0, 0.0987], ["Ga", 0.1667, 0.3333, 0.0987], ["Ga", 0.3333, 0.6667, 0.0987], ["Ga", 0.3333, 0.1667, 0.0987], ["Ga", 0.5, 0.5, 0.0987], ["Ga", 0.6667, 0.8333, 0.0987], ["Ga", 0.5, 0.0, 0.0987], ["Ga", 0.6667, 0.3333, 0.0987], ["Ga", 0.8333, 0.6667, 0.0987], ["Ga", 0.8333, 0.1667, 0.0987], ["N", 0.1667, 0.6667, 0.1109], ["N", 0.3333, 1.0, 0.1109], ["N", 0.1667, 0.1667, 0.1109], ["N", 0.3333, 0.5, 0.1109], ["N", 0.5, 0.8333, 0.1109], ["N", 0.5, 0.3333, 0.1109], ["N", 0.6667, 0.6667, 0.1109], ["N", 0.8333, 1.0, 0.1109], ["N", 0.6667, 0.1667, 0.1109], ["N", 0.8333, 0.5, 0.1109], ["N", 0.0, 0.8333, 0.1109], ["N", 1.0, 0.3333, 0.1109], ["Ga", 0.1667, 0.6667, 0.1481], ["Ga", 0.3333, 1.0, 0.1481], ["Ga", 0.1667, 0.1667, 0.1481], ["Ga", 0.3333, 0.5, 0.1481], ["Ga", 0.5, 0.8333, 0.1481], ["Ga", 0.5, 0.3333, 0.1481], ["Ga", 0.6667, 0.6667, 0.1481], ["Ga", 0.8333, 1.0, 0.1481], ["Ga", 0.6667, 0.1667, 0.1481], ["Ga", 0.8333, 0.5, 0.1481], ["Ga", 0.0, 0.8333, 0.1481], ["Ga", 1.0, 0.3333, 0.1481], ["N", 0.0, 0.5, 0.1603], ["N", 0.1667, 0.8333, 0.1603], ["N", 0.0, 0.0, 0.1603], ["N", 0.1667, 0.3333, 0.1603], ["N", 0.3333, 0.6667, 0.1603], ["N", 0.3333, 0.1667, 0.1603], ["N", 0.5, 0.5, 0.1603], ["N", 0.6667, 0.8333, 0.1603], ["N", 0.5, 0.0, 0.1603], ["N", 0.6667, 0.3333, 0.1603], ["N", 0.8333, 0.6667, 0.1603], ["N", 0.8333, 0.1667, 0.1603], ["Ga", 0.0, 0.5, 0.1975], ["Ga", 0.1667, 0.8333, 0.1975], ["Ga", 0.0, 0.0, 0.1975], ["Ga", 0.1667, 0.3333, 0.1975], ["Ga", 0.3333, 0.6667, 0.1975], ["Ga", 0.3333, 0.1667, 0.1975], ["Ga", 0.5, 0.5, 0.1975], ["Ga", 0.6667, 0.8333, 0.1975], ["Ga", 0.5, 0.0, 0.1975], ["Ga", 0.6667, 0.3333, 0.1975], ["Ga", 0.8333, 0.6667, 0.1975], ["Ga", 0.8333, 0.1667, 0.1975], ["N", 0.1667, 0.6667, 0.2096], ["N", 0.3333, 1.0, 0.2096], ["N", 0.1667, 0.1667, 0.2096], ["N", 0.3333, 0.5, 0.2096], ["N", 0.5, 0.8333, 0.2096], ["N", 0.5, 0.3333, 0.2096], ["N", 0.6667, 0.6667, 0.2096], ["N", 0.8333, 1.0, 0.2096], ["N", 0.6667, 0.1667, 0.2096], ["N", 0.8333, 0.5, 0.2096], ["N", 0.0, 0.8333, 0.2096], ["N", 1.0, 0.3333, 0.2096], ["H", 0.3333, 1.0, 0.229], ["H", 0.1667, 0.1667, 0.229], ["H", 0.3333, 0.5, 0.229], ["H", 0.5, 0.8333, 0.229], ["H", 0.6667, 0.6667, 0.229], ["H", 0.6667, 0.1667, 0.229], ["H", 0.8333, 0.5, 0.229], ["H", 0.0, 0.8333, 0.229], ["H", 1.0, 0.3333, 0.229], ["Sr", 0.5514, 0.262, 0.8348], ["O", 0.5725, 0.6174, 0.6203], ["O", 0.0032, 0.141, 0.7644], ["N", 0.6044, 0.7985, 0.6673], ["Sr", 0.3291, 0.5011, 0.6057], ["N", 0.1248, 0.8446, 0.6075], ["Mg", 0.1459, 0.3105, 0.7469], ["O", 0.1455, 0.4629, 0.7666], ["O", 0.8955, 0.883, 0.9044], ["O", 0.1923, 0.2656, 0.9207], ["O", 0.2555, 0.9848, 0.9187], ["Mg", 0.8403, 0.5221, 0.8316], ["O", 0.787, 0.1332, 0.5675], ["Sr", 0.096, 0.4223, 0.8141], ["Sr", 0.2654, 0.9441, 0.6491], ["O", 0.1467, 0.3031, 0.71], ["Sr", 0.1264, 0.6988, 0.7129], ["Sr", 0.9284, 0.9651, 0.8259], ["Sr", 0.3124, 0.8196, 0.9358], ["Mg", 0.3845, 0.112, 0.7843], ["O", 0.8103, 0.6639, 0.5698], ["Mg", 0.8398, 0.5091, 0.5753], ["O", 0.7532, 0.1918, 0.9204], ["Sr", 0.3818, 0.6013, 0.7566], ["N", 0.9932, 0.0017, 0.573], ["N", 0.6648, 0.4716, 0.8077], ["O", 0.8404, 0.6498, 0.9384], ["N", 0.3716, 0.7568, 0.6185], ["O", 0.9828, 0.4766, 0.9671], ["Sr", 0.9392, 0.6882, 0.8936], ["Mg", 0.502, 0.3326, 0.5767], ["O", 0.9567, 0.1478, 0.6634], ["Mg", 0.5607, 0.1202, 0.7117], ["N", 0.9966, 0.5815, 0.8054], ["Mg", 0.2639, 0.9769, 0.5823], ["Mg", 1.0, 0.6338, 0.9483], ["O", 0.1054, 0.2105, 0.8193], ["Mg", 0.4398, 0.9262, 0.7636], ["Sr", 0.4959, 0.6551, 0.941], ["O", 0.4152, 0.6096, 0.8954], ["Mg", 0.3319, 0.3275, 0.9508], ["Mg", 0.1703, 0.1855, 0.5823], ["O", 0.1221, 0.9574, 0.7206], ["O", 0.7393, 0.9735, 0.6152], ["Mg", 0.8084, 0.9813, 0.58], ["Sr", 0.4083, 0.541, 0.8481], ["Mg", 0.3522, 0.3915, 0.8988], ["N", 0.6991, 0.8446, 0.9585], ["Mg", 0.861, 0.8405, 0.9419], ["O", 0.5011, 0.487, 0.9666], ["Mg", 0.9631, 0.2524, 0.6947], ["N", 0.3314, 0.1635, 0.5701], ["Mg", 0.7547, 0.5752, 0.7258], ["O", 0.1645, 0.4841, 0.8589], ["Sr", 0.0174, 0.5763, 0.6504], ["O", 0.1386, 0.2482, 0.6162], ["Mg", 0.0723, 0.5908, 0.7679], ["Sr", 0.9628, 0.8939, 0.6878], ["O", 0.1375, 0.8093, 0.9652], ["O", 0.3498, 0.6739, 0.7062], ["Sr", 0.5066, 0.1696, 0.9321], ["N", 0.0301, 0.5388, 0.5737], ["Mg", 0.2224, 0.4856, 0.6923], ["O", 0.1284, 0.985, 0.8475], ["Mg", 0.5075, 0.3055, 0.7437], ["O", 0.8569, 0.7753, 0.795], ["Mg", 0.679, 0.6647, 0.8134], ["Mg", 0.6951, 0.0241, 0.9487], ["Sr", 0.9421, 0.9002, 0.7558], ["O", 0.7799, 0.7571, 0.7206], ["O", 0.6724, 0.3401, 0.5692], ["Mg", 0.5792, 0.7969, 0.6288], ["Sr", 0.7104, 0.0616, 0.6619], ["Sr", 0.5451, 0.8449, 0.8084], ["Mg", 0.4678, 0.4182, 0.7924], ["O", 0.4919, 0.4965, 0.569], ["O", 0.319, 0.4469, 0.6627], ["N", 0.3564, 0.3449, 0.7577], ["N", 0.6743, 0.7988, 0.8419], ["Mg", 0.8358, 0.5788, 0.7831], ["O", 0.6793, 0.3468, 0.9636], ["Mg", 0.0363, 0.1783, 0.949], ["Sr", 0.1412, 0.0603, 0.892], ["Mg", 0.6413, 0.6583, 0.5847], ["Sr", 0.6792, 0.8351, 0.8855], ["O", 0.3122, 0.6466, 0.9646], ["O", 0.5918, 0.8868, 0.762], ["Mg", 0.1853, 0.9939, 0.9519], ["O", 0.0703, 0.7685, 0.6721], ["Sr", 0.5406, 0.9529, 0.5874], ["Mg", 0.4217, 0.7928, 0.6752], ["O", 0.3344, 0.1686, 0.965], ["Mg", 0.9803, 0.8205, 0.5828], ["O", 0.177, 0.0024, 0.7788], ["O", 0.4332, 0.9822, 0.8011], ["Mg", 0.2375, 0.9574, 0.7469], ["N", 0.4537, 0.1003, 0.7463], ["O", 0.6348, 0.3762, 0.7144], ["O", 0.1802, 0.0943, 0.6625], ["Mg", 0.2452, 0.1904, 0.8389], ["O", 0.2419, 0.7812, 0.7569], ["N", 0.0899, 0.5746, 0.9171], ["Mg", 0.2002, 0.717, 0.5927], ["Sr", 0.1598, 0.8424, 0.8123], ["O", 0.8691, 0.1731, 0.9654], ["O", 0.4675, 0.596, 0.8017], ["Mg", 0.8368, 0.3896, 0.7146], ["Mg", 0.8244, 0.3102, 0.9513], ["O", 0.4662, 0.9894, 0.6816], ["O", 0.0183, 0.0017, 0.9621], ["Mg", 0.1784, 0.181, 0.7861], ["Mg", 0.1467, 0.4908, 0.9499], ["O", 0.1758, 0.3451, 0.9666], ["Sr", 0.9807, 0.0087, 0.629], ["O", 0.3644, 0.2308, 0.8088], ["N", 0.0152, 0.462, 0.6889], ["N", 0.3988, 0.3207, 0.8661], ["Mg", 0.6579, 0.4929, 0.9474], ["O", 0.5207, 0.415, 0.9188], ["Sr", 0.2798, 0.1922, 0.7037], ["N", 0.3251, 0.855, 0.5589], ["O", 0.6404, 0.8166, 0.5676], ["N", 0.7665, 0.1644, 0.7121], ["Mg", 0.2238, 0.5779, 0.8905], ["Mg", 0.593, 0.4139, 0.8842], ["Sr", 0.789, 0.1476, 0.7579], ["Sr", 0.9108, 0.3504, 0.8878], ["N", 0.5092, 0.9979, 0.9597], ["Sr", 0.973, 0.3046, 0.5913], ["N", 0.7773, 0.4579, 0.8686], ["Mg", 0.5142, 0.5888, 0.6581], ["Mg", 0.1642, 0.2598, 0.6537], ["O", 0.171, 0.348, 0.568], ["Sr", 0.6243, 0.8391, 0.7155], ["N", 0.8992, 0.5526, 0.7451]]}, "structure_after_r2scan": {"lattice_angstrom": [[9.567, 5.524, 0.0], [-9.567, 5.524, 0.0], [0.0, 0.0, 52.613]], "sites_fractional": [["Ga", 0.0091, 0.5056, 0.5369], ["Ga", 0.1804, 0.835, 0.5323], ["Ga", 0.9999, 0.0052, 0.5364], ["Ga", 0.1645, 0.3394, 0.5339], ["Ga", 0.3312, 0.684, 0.5323], ["Ga", 0.3278, 0.1679, 0.5342], ["Ga", 0.4937, 0.5035, 0.5336], ["Ga", 0.6625, 0.8324, 0.5322], ["Ga", 0.4753, 0.9889, 0.531], ["Ga", 0.6637, 0.33, 0.5333], ["Ga", 0.8287, 0.6684, 0.5327], ["Ga", 0.8227, 0.1621, 0.5334], ["N", 0.1611, 0.6635, 0.5194], ["N", 0.3259, 0.0084, 0.518], ["N", 0.1631, 0.1711, 0.5215], ["N", 0.3312, 0.5111, 0.5221], ["N", 0.5011, 0.8368, 0.5195], ["N", 0.4984, 0.3374, 0.5218], ["N", 0.6634, 0.6664, 0.5208], ["N", 0.8317, 0.9987, 0.5213], ["N", 0.6533, 0.1597, 0.5216], ["N", 0.834, 0.5007, 0.523], ["N", 0.0037, 0.8346, 0.5236], ["N", 0.9926, 0.3329, 0.5222], ["Ga", 0.1652, 0.6653, 0.4831], ["Ga", 0.3325, 0.0017, 0.4824], ["Ga", 0.1661, 0.1668, 0.4846], ["Ga", 0.3328, 0.5013, 0.4844], ["Ga", 0.5004, 0.8335, 0.4829], ["Ga", 0.4994, 0.3332, 0.4845], ["Ga", 0.666, 0.6663, 0.4837], ["Ga", 0.8342, 0.0003, 0.4844], ["Ga", 0.665, 0.1657, 0.4841], ["Ga", 0.8346, 0.5001, 0.4849], ["Ga", 0.0015, 0.8347, 0.485], ["Ga", 0.9992, 0.3338, 0.4849], ["N", 0.0, 0.5, 0.4718], ["N", 0.1667, 0.8333, 0.4718], ["N", 0.0, 0.0, 0.4718], ["N", 0.1667, 0.3333, 0.4718], ["N", 0.3333, 0.6667, 0.4718], ["N", 0.3333, 0.1667, 0.4718], ["N", 0.5, 0.5, 0.4718], ["N", 0.6667, 0.8333, 0.4718], ["N", 0.5, 0.0, 0.4718], ["N", 0.6667, 0.3333, 0.4718], ["N", 0.8333, 0.6667, 0.4718], ["N", 0.8333, 0.1667, 0.4718], ["Ga", 0.0, 0.5, 0.4346], ["Ga", 0.1667, 0.8333, 0.4346], ["Ga", 0.0, 0.0, 0.4346], ["Ga", 0.1667, 0.3333, 0.4346], ["Ga", 0.3333, 0.6667, 0.4346], ["Ga", 0.3333, 0.1667, 0.4346], ["Ga", 0.5, 0.5, 0.4346], ["Ga", 0.6667, 0.8333, 0.4346], ["Ga", 0.5, 0.0, 0.4346], ["Ga", 0.6667, 0.3333, 0.4346], ["Ga", 0.8333, 0.6667, 0.4346], ["Ga", 0.8333, 0.1667, 0.4346], ["N", 0.1667, 0.6667, 0.4224], ["N", 0.3333, 1.0, 0.4224], ["N", 0.1667, 0.1667, 0.4224], ["N", 0.3333, 0.5, 0.4224], ["N", 0.5, 0.8333, 0.4224], ["N", 0.5, 0.3333, 0.4224], ["N", 0.6667, 0.6667, 0.4224], ["N", 0.8333, 1.0, 0.4224], ["N", 0.6667, 0.1667, 0.4224], ["N", 0.8333, 0.5, 0.4224], ["N", 0.0, 0.8333, 0.4224], ["N", 1.0, 0.3333, 0.4224], ["Ga", 0.1667, 0.6667, 0.3852], ["Ga", 0.3333, 1.0, 0.3852], ["Ga", 0.1667, 0.1667, 0.3852], ["Ga", 0.3333, 0.5, 0.3852], ["Ga", 0.5, 0.8333, 0.3852], ["Ga", 0.5, 0.3333, 0.3852], ["Ga", 0.6667, 0.6667, 0.3852], ["Ga", 0.8333, 1.0, 0.3852], ["Ga", 0.6667, 0.1667, 0.3852], ["Ga", 0.8333, 0.5, 0.3852], ["Ga", 0.0, 0.8333, 0.3852], ["Ga", 1.0, 0.3333, 0.3852], ["N", 0.0, 0.5, 0.373], ["N", 0.1667, 0.8333, 0.373], ["N", 0.0, 0.0, 0.373], ["N", 0.1667, 0.3333, 0.373], ["N", 0.3333, 0.6667, 0.373], ["N", 0.3333, 0.1667, 0.373], ["N", 0.5, 0.5, 0.373], ["N", 0.6667, 0.8333, 0.373], ["N", 0.5, 0.0, 0.373], ["N", 0.6667, 0.3333, 0.373], ["N", 0.8333, 0.6667, 0.373], ["N", 0.8333, 0.1667, 0.373], ["Ga", 0.0, 0.5, 0.3358], ["Ga", 0.1667, 0.8333, 0.3358], ["Ga", 0.0, 0.0, 0.3358], ["Ga", 0.1667, 0.3333, 0.3358], ["Ga", 0.3333, 0.6667, 0.3358], ["Ga", 0.3333, 0.1667, 0.3358], ["Ga", 0.5, 0.5, 0.3358], ["Ga", 0.6667, 0.8333, 0.3358], ["Ga", 0.5, 0.0, 0.3358], ["Ga", 0.6667, 0.3333, 0.3358], ["Ga", 0.8333, 0.6667, 0.3358], ["Ga", 0.8333, 0.1667, 0.3358], ["N", 0.1667, 0.6667, 0.3237], ["N", 0.3333, 1.0, 0.3237], ["N", 0.1667, 0.1667, 0.3237], ["N", 0.3333, 0.5, 0.3237], ["N", 0.5, 0.8333, 0.3237], ["N", 0.5, 0.3333, 0.3237], ["N", 0.6667, 0.6667, 0.3237], ["N", 0.8333, 1.0, 0.3237], ["N", 0.6667, 0.1667, 0.3237], ["N", 0.8333, 0.5, 0.3237], ["N", 0.0, 0.8333, 0.3237], ["N", 1.0, 0.3333, 0.3237], ["H", 0.3333, 1.0, 0.3043], ["H", 0.1667, 0.1667, 0.3043], ["H", 0.3333, 0.5, 0.3043], ["H", 0.5, 0.8333, 0.3043], ["H", 0.6667, 0.6667, 0.3043], ["H", 0.6667, 0.1667, 0.3043], ["H", 0.8333, 0.5, 0.3043], ["H", 0.0, 0.8333, 0.3043], ["H", 1.0, 0.3333, 0.3043], ["Ga", 0.0012, 0.4958, 0.002], ["Ga", 0.1689, 0.8276, 0.0], ["Ga", 0.0026, 0.0001, 0.9987], ["Ga", 0.1718, 0.3356, 0.0015], ["Ga", 0.3368, 0.6661, 0.9995], ["Ga", 0.338, 0.1649, 0.0001], ["Ga", 0.5012, 0.497, 0.0016], ["Ga", 0.6737, 0.8364, 0.9947], ["Ga", 0.5036, 0.9956, 0.9948], ["Ga", 0.6662, 0.3291, 0.9991], ["Ga", 0.8345, 0.6666, 0.0066], ["Ga", 0.8413, 0.1655, 0.0006], ["N", 0.1683, 0.6635, 0.0126], ["N", 0.3358, 0.996, 0.0112], ["N", 0.1689, 0.1648, 0.0119], ["N", 0.3374, 0.501, 0.0131], ["N", 0.5058, 0.8318, 0.0107], ["N", 0.5034, 0.3306, 0.0127], ["N", 0.6681, 0.6683, 0.0119], ["N", 0.8373, 0.997, 0.0117], ["N", 0.6714, 0.1657, 0.0111], ["N", 0.8333, 0.4981, 0.0126], ["N", 0.0033, 0.8343, 0.012], ["N", 0.0042, 0.3322, 0.0135], ["Ga", 0.1679, 0.6668, 0.0495], ["Ga", 0.3352, 0.9997, 0.0484], ["Ga", 0.1669, 0.1663, 0.049], ["Ga", 0.3334, 0.5008, 0.0496], ["Ga", 0.5015, 0.8342, 0.0477], ["Ga", 0.5004, 0.3324, 0.0494], ["Ga", 0.6649, 0.6682, 0.0495], ["Ga", 0.8331, 0.9988, 0.0487], ["Ga", 0.6662, 0.1653, 0.0483], ["Ga", 0.8326, 0.4977, 0.0501], ["Ga", 0.0026, 0.836, 0.0498], ["Ga", 0.0001, 0.3323, 0.0499], ["N", 0.0, 0.5, 0.0615], ["N", 0.1667, 0.8333, 0.0615], ["N", 0.0, 0.0, 0.0615], ["N", 0.1667, 0.3333, 0.0615], ["N", 0.3333, 0.6667, 0.0615], ["N", 0.3333, 0.1667, 0.0615], ["N", 0.5, 0.5, 0.0615], ["N", 0.6667, 0.8333, 0.0615], ["N", 0.5, 0.0, 0.0615], ["N", 0.6667, 0.3333, 0.0615], ["N", 0.8333, 0.6667, 0.0615], ["N", 0.8333, 0.1667, 0.0615], ["Ga", 0.0, 0.5, 0.0987], ["Ga", 0.1667, 0.8333, 0.0987], ["Ga", 0.0, 0.0, 0.0987], ["Ga", 0.1667, 0.3333, 0.0987], ["Ga", 0.3333, 0.6667, 0.0987], ["Ga", 0.3333, 0.1667, 0.0987], ["Ga", 0.5, 0.5, 0.0987], ["Ga", 0.6667, 0.8333, 0.0987], ["Ga", 0.5, 0.0, 0.0987], ["Ga", 0.6667, 0.3333, 0.0987], ["Ga", 0.8333, 0.6667, 0.0987], ["Ga", 0.8333, 0.1667, 0.0987], ["N", 0.1667, 0.6667, 0.1109], ["N", 0.3333, 1.0, 0.1109], ["N", 0.1667, 0.1667, 0.1109], ["N", 0.3333, 0.5, 0.1109], ["N", 0.5, 0.8333, 0.1109], ["N", 0.5, 0.3333, 0.1109], ["N", 0.6667, 0.6667, 0.1109], ["N", 0.8333, 1.0, 0.1109], ["N", 0.6667, 0.1667, 0.1109], ["N", 0.8333, 0.5, 0.1109], ["N", 0.0, 0.8333, 0.1109], ["N", 1.0, 0.3333, 0.1109], ["Ga", 0.1667, 0.6667, 0.1481], ["Ga", 0.3333, 1.0, 0.1481], ["Ga", 0.1667, 0.1667, 0.1481], ["Ga", 0.3333, 0.5, 0.1481], ["Ga", 0.5, 0.8333, 0.1481], ["Ga", 0.5, 0.3333, 0.1481], ["Ga", 0.6667, 0.6667, 0.1481], ["Ga", 0.8333, 1.0, 0.1481], ["Ga", 0.6667, 0.1667, 0.1481], ["Ga", 0.8333, 0.5, 0.1481], ["Ga", 0.0, 0.8333, 0.1481], ["Ga", 1.0, 0.3333, 0.1481], ["N", 0.0, 0.5, 0.1603], ["N", 0.1667, 0.8333, 0.1603], ["N", 0.0, 0.0, 0.1603], ["N", 0.1667, 0.3333, 0.1603], ["N", 0.3333, 0.6667, 0.1603], ["N", 0.3333, 0.1667, 0.1603], ["N", 0.5, 0.5, 0.1603], ["N", 0.6667, 0.8333, 0.1603], ["N", 0.5, 0.0, 0.1603], ["N", 0.6667, 0.3333, 0.1603], ["N", 0.8333, 0.6667, 0.1603], ["N", 0.8333, 0.1667, 0.1603], ["Ga", 0.0, 0.5, 0.1975], ["Ga", 0.1667, 0.8333, 0.1975], ["Ga", 0.0, 0.0, 0.1975], ["Ga", 0.1667, 0.3333, 0.1975], ["Ga", 0.3333, 0.6667, 0.1975], ["Ga", 0.3333, 0.1667, 0.1975], ["Ga", 0.5, 0.5, 0.1975], ["Ga", 0.6667, 0.8333, 0.1975], ["Ga", 0.5, 0.0, 0.1975], ["Ga", 0.6667, 0.3333, 0.1975], ["Ga", 0.8333, 0.6667, 0.1975], ["Ga", 0.8333, 0.1667, 0.1975], ["N", 0.1667, 0.6667, 0.2096], ["N", 0.3333, 1.0, 0.2096], ["N", 0.1667, 0.1667, 0.2096], ["N", 0.3333, 0.5, 0.2096], ["N", 0.5, 0.8333, 0.2096], ["N", 0.5, 0.3333, 0.2096], ["N", 0.6667, 0.6667, 0.2096], ["N", 0.8333, 1.0, 0.2096], ["N", 0.6667, 0.1667, 0.2096], ["N", 0.8333, 0.5, 0.2096], ["N", 0.0, 0.8333, 0.2096], ["N", 1.0, 0.3333, 0.2096], ["H", 0.3333, 1.0, 0.229], ["H", 0.1667, 0.1667, 0.229], ["H", 0.3333, 0.5, 0.229], ["H", 0.5, 0.8333, 0.229], ["H", 0.6667, 0.6667, 0.229], ["H", 0.6667, 0.1667, 0.229], ["H", 0.8333, 0.5, 0.229], ["H", 0.0, 0.8333, 0.229], ["H", 1.0, 0.3333, 0.229], ["Sr", 0.5466, 0.2564, 0.8338], ["O", 0.5777, 0.6181, 0.6207], ["O", 0.0106, 0.1396, 0.763], ["N", 0.604, 0.7986, 0.6675], ["Sr", 0.3303, 0.499, 0.6073], ["N", 0.1254, 0.844, 0.6068], ["Mg", 0.1553, 0.3112, 0.7458], ["O", 0.1436, 0.4583, 0.7656], ["O", 0.8977, 0.8826, 0.9045], ["O", 0.1922, 0.2617, 0.9205], ["O", 0.2606, 0.9849, 0.9189], ["Mg", 0.8378, 0.5177, 0.8314], ["O", 0.7901, 0.1353, 0.5677], ["Sr", 0.1044, 0.4242, 0.8136], ["Sr", 0.2654, 0.9394, 0.6491], ["O", 0.1528, 0.3005, 0.7087], ["Sr", 0.1249, 0.6973, 0.7124], ["Sr", 0.9288, 0.9558, 0.8257], ["Sr", 0.3158, 0.8183, 0.9354], ["Mg", 0.3857, 0.1172, 0.7836], ["O", 0.8108, 0.6637, 0.5697], ["Mg", 0.841, 0.5092, 0.5754], ["O", 0.753, 0.1897, 0.9205], ["Sr", 0.38, 0.6076, 0.756], ["N", 0.9939, 0.0015, 0.5727], ["N", 0.6628, 0.4694, 0.8078], ["O", 0.8409, 0.6488, 0.9388], ["N", 0.3752, 0.7545, 0.6167], ["O", 0.9847, 0.4769, 0.9672], ["Sr", 0.9376, 0.6856, 0.8933], ["Mg", 0.5021, 0.3341, 0.5762], ["O", 0.9568, 0.1352, 0.6646], ["Mg", 0.5656, 0.1242, 0.7117], ["N", 0.9977, 0.5795, 0.8057], ["Mg", 0.2667, 0.9757, 0.582], ["Mg", 0.0023, 0.634, 0.948], ["O", 0.0974, 0.2023, 0.8191], ["Mg", 0.4489, 0.9345, 0.7639], ["Sr", 0.4983, 0.6545, 0.9414], ["O", 0.4148, 0.6071, 0.8961], ["Mg", 0.3382, 0.3278, 0.9501], ["Mg", 0.1701, 0.1839, 0.5826], ["O", 0.1231, 0.9465, 0.7206], ["O", 0.7411, 0.9738, 0.6153], ["Mg", 0.8099, 0.9821, 0.5801], ["Sr", 0.4132, 0.5399, 0.848], ["Mg", 0.35, 0.3884, 0.8986], ["N", 0.7014, 0.8445, 0.9591], ["Mg", 0.8631, 0.8408, 0.942], ["O", 0.5037, 0.487, 0.9669], ["Mg", 0.9656, 0.2488, 0.6948], ["N", 0.3318, 0.1626, 0.5702], ["Mg", 0.7565, 0.5743, 0.725], ["O", 0.168, 0.4804, 0.859], ["Sr", 0.0048, 0.5714, 0.6504], ["O", 0.1358, 0.2438, 0.6167], ["Mg", 0.072, 0.5876, 0.7678], ["Sr", 0.9651, 0.8981, 0.6876], ["O", 0.1407, 0.8088, 0.9651], ["O", 0.3486, 0.6715, 0.7063], ["Sr", 0.5083, 0.1681, 0.9323], ["N", 0.0312, 0.5388, 0.5734], ["Mg", 0.2237, 0.4846, 0.6912], ["O", 0.1324, 0.9812, 0.8473], ["Mg", 0.5127, 0.3082, 0.7433], ["O", 0.8538, 0.7706, 0.7943], ["Mg", 0.6777, 0.6618, 0.813], ["Mg", 0.698, 0.0243, 0.9489], ["Sr", 0.9426, 0.8958, 0.7552], ["O", 0.7818, 0.7567, 0.7198], ["O", 0.6726, 0.3406, 0.5693], ["Mg", 0.5801, 0.7967, 0.629], ["Sr", 0.7133, 0.0608, 0.662], ["Sr", 0.5481, 0.8473, 0.8087], ["Mg", 0.4672, 0.4196, 0.7914], ["O", 0.4925, 0.498, 0.569], ["O", 0.3195, 0.4498, 0.6609], ["N", 0.3624, 0.3492, 0.7567], ["N", 0.6751, 0.7952, 0.8421], ["Mg", 0.8365, 0.5789, 0.7829], ["O", 0.6809, 0.3455, 0.9638], ["Mg", 0.0398, 0.1779, 0.9488], ["Sr", 0.1463, 0.0589, 0.8915], ["Mg", 0.6418, 0.6595, 0.5848], ["Sr", 0.6795, 0.8325, 0.8857], ["O", 0.3138, 0.6461, 0.9647], ["O", 0.5999, 0.8938, 0.7625], ["Mg", 0.1875, 0.9934, 0.9519], ["O", 0.0655, 0.7661, 0.6715], ["Sr", 0.5407, 0.9511, 0.5874], ["Mg", 0.4244, 0.7946, 0.6764], ["O", 0.3359, 0.1681, 0.9651], ["Mg", 0.9827, 0.8212, 0.5818], ["O", 0.1775, 0.9991, 0.7787], ["O", 0.4417, 0.9937, 0.8016], ["Mg", 0.2385, 0.9503, 0.7473], ["N", 0.452, 0.1008, 0.7459], ["O", 0.6389, 0.3724, 0.7138], ["O", 0.1879, 0.0931, 0.6624], ["Mg", 0.2423, 0.1875, 0.8385], ["O", 0.2503, 0.7791, 0.7582], ["N", 0.0912, 0.5735, 0.9172], ["Mg", 0.2013, 0.7155, 0.5926], ["Sr", 0.1661, 0.8417, 0.8117], ["O", 0.872, 0.1738, 0.9654], ["O", 0.4633, 0.5958, 0.8019], ["Mg", 0.84, 0.3873, 0.7144], ["Mg", 0.827, 0.3106, 0.9511], ["O", 0.4682, 0.9909, 0.6816], ["O", 0.0209, 0.0016, 0.9623], ["Mg", 0.1751, 0.1766, 0.7859], ["Mg", 0.1484, 0.4904, 0.95], ["O", 0.1805, 0.3452, 0.9663], ["Sr", 0.9801, 0.0032, 0.6292], ["O", 0.36, 0.2328, 0.8082], ["N", 0.015, 0.4583, 0.6883], ["N", 0.396, 0.3152, 0.8661], ["Mg", 0.6583, 0.4904, 0.9475], ["O", 0.5159, 0.4094, 0.9195], ["Sr", 0.2822, 0.1819, 0.7043], ["N", 0.3273, 0.8554, 0.5587], ["O", 0.6427, 0.8181, 0.5674], ["N", 0.7697, 0.162, 0.7124], ["Mg", 0.2236, 0.5734, 0.8906], ["Mg", 0.5889, 0.4061, 0.8843], ["Sr", 0.8012, 0.1512, 0.7582], ["Sr", 0.9087, 0.3506, 0.8875], ["N", 0.5115, 0.9968, 0.9598], ["Sr", 0.9757, 0.3058, 0.592], ["N", 0.7765, 0.4572, 0.8691], ["Mg", 0.5163, 0.5909, 0.6585], ["Mg", 0.1662, 0.2557, 0.6543], ["O", 0.1718, 0.3469, 0.5683], ["Sr", 0.6309, 0.8454, 0.7157], ["N", 0.9021, 0.5544, 0.7447]]}, "definitions": "The barrier for holes is the channel's valence edge less the insulator's, and that for electrons is the insulator's conduction edge less the channel's. By our own rule, the glass's valence edge passes over one filled level for every 20 anions, which in oxides usually puts it 0.2 to 0.7 eV under the highest, and with nitrogen can put it further. Its conduction edge passes over up to as many empty levels that are spread over fewer than ten atoms.", "run_times": ["r²SCAN and HSE06 on the channel's crystal (4 atoms): 11 s on 16 vCPUs (Intel Xeon).", "melt, quench and vibrations of the glass with PET-MAD, 6 runs (121 atoms): 2,590 to 3,122 s each on 4 vCPUs (AMD EPYC).", "r²SCAN relaxation of the glass in the DFT code, 6 runs (121 atoms): 208 to 707 s each on 16 vCPUs (Intel Xeon).", "levels of the glass in the DFT code, once with HSE06 and twice with dielectric-dependent PBE0, 6 runs (121 atoms): 624 to 1,468 s each on 16 vCPUs (Intel Xeon).", "melt and quench of the insulator on the channel with PET-MAD, 10 runs (303 atoms): 765 to 2,216 s each on 16 vCPUs (AMD EPYC, Intel Xeon).", "r²SCAN relaxation of the stack in the DFT code, 10 runs (393 atoms): 577 to 1,870 s each on 16 vCPUs (Intel Xeon)."]}